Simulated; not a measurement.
{"formula": "Mg2In3Sn4", "space_group": "C2/m", "property": "Bader charges", "method": {"name": "r²SCAN, with Bader's analysis of the density", "program": "our DFT code", "known_error": "In our tests on over 100 crystals, our DFT code's and VASP's mean charges of an element differed by 0.01 e in the median, and by about 0.3 e at most, in perchlorates, where our DFT code's match a calculation with all the electrons."}, "notes": ["A Bader charge is not an oxidation state: in a salt it's usually smaller, and in an alloy it also counts how the atoms share the space.", "Our own script averages the atoms' charges, and gives any maximum of the density on a bond between two like atoms of a non-metal or metalloid to those atoms.", "Electrons between the atoms, as in an electride, count as an atom's unless the density has a maximum there.", "The values leave out spin–orbit coupling.", "The remaining notes are on the crystal's structure and ground state.", "r²SCAN puts grey tin, the reference for Sn, about 0.1 eV per atom too far below white tin, the metal (against the real difference in Mehl et al., arXiv:2010.07168). So a metal's formation energy can be about 0.1 eV too high for each Sn atom, as our fit to measured intermetallics also finds, with a wide scatter. That changes its energy above the hull only where elemental Sn is a competing phase."], "caution": "The crystal's structure or ground state is in some doubt; see the notes after the results.", "structure": {"cell": {"a": 9.123, "b": 4.091, "c": 13.093, "beta": 100.66}, "sites": [["Mg", "4i", 0.3358, 0, 0.7823], ["In", "2a", 0, 0, 0], ["In", "4i", 0.3203, 0, 0.4332], ["Sn", "4i", 0.0199, 0, 0.6847], ["Sn", "4i", 0.3494, 0, 0.1284]], "relaxed_in": "r²SCAN", "starting_structure": "a calculated one from the Alexandria database"}, "values": {"mean_charges_e": {"Mg": 1.48, "In": 0.12, "Sn": -0.83}, "mean_basin_volumes_Å3": {"Mg": 8.0, "In": 27.5, "Sn": 35.4}}, "ground_state": {"method": "r²SCAN", "program": "our DFT code", "energy_above_hull_meV_per_atom": 108, "magnetic_order": "none"}, "notes_on_the_results": {"notes": ["The remaining notes are on the crystal's structure and ground state.", "The crystal's relaxation moved far from the starting structure."]}, "run_times": {"this_property": ["Our DFT code, r²SCAN single point with Bader charges (9 atoms, 384 k-points): 12 s on 16 vCPUs (AMD EPYC)."]}}